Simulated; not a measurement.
{"formula": "NaCaB5O6(OH)6·5H2O", "space_group": "P-1", "property": "relaxed structure and ground state", "method": {"name": "MS2", "program": "VASP 6.6.1", "in_general": "The crystal is relaxed with density functional theory in VASP, a plane-wave PAW code, using MS2, a meta-GGA functional, with spin. DFT starts from a learned potential's guess (PET-MAD or PET-OMat) where that lies near the starting structure, and from the starting structure too where the guess goes far. A few collinear magnetic orders are tried wherever a moment survives, and the relaxation keeps the starting symmetry unless such an order lowers it. All this is at 0 K, for perfectly ordered crystals, without zero-point energy, spin–orbit coupling, a Hubbard U or long-range dispersion forces. VASP gives the energies, forces and stresses, and our own optimiser moves the atoms and the cell, with the stress corrected for the finite cutoff. In our tests, runs on one structure settled in states up to 0.17 eV per atom apart, and volumes were up to 8% too small."}, "structure": {"cell": {"a": 6.667, "b": 8.812, "c": 12.853, "alpha": 105.32, "beta": 90.4, "gamma": 109.3}, "sites": [["Na", "2i", 0.2454, 0.4759, 0.0016], ["Ca", "2i", 0.306, 0.1408, 0.5261], ["H", "2i", 0.0312, 0.7875, 0.5502], ["H", "2i", 0.0888, 0.5756, 0.8408], ["H", "2i", 0.0735, 0.0821, 0.7089], ["H", "2i", 0.0947, 0.1028, 0.9189], ["H", "2i", 0.1241, 0.1465, 0.1136], ["H", "2i", 0.1123, 0.3908, 0.3203], ["H", "2i", 0.1444, 0.8221, 0.8145], ["H", "2i", 0.1926, 0.4317, 0.6307], ["H", "2i", 0.2991, 0.0729, 0.7289], ["H", "2i", 0.3294, 0.1886, 0.9715], ["H", "2i", 0.2836, 0.5804, 0.4709], ["H", "2i", 0.325, 0.8057, 0.0888], ["H", "2i", 0.3312, 0.7955, 0.9641], ["H", "2i", 0.4357, 0.5317, 0.6413], ["H", "2i", 0.3979, 0.3628, 0.8044], ["H", "2i", 0.4938, 0.4459, 0.1782], ["B", "2i", 0.0997, 0.655, 0.2282], ["B", "2i", 0.2157, 0.7658, 0.4247], ["B", "2i", 0.2123, 0.1889, 0.2756], ["B", "2i", 0.3287, 0.9516, 0.2996], ["B", "2i", 0.4326, 0.8239, 0.7696], ["O", "2i", 0.0021, 0.4774, 0.8624], ["O", "2i", 0.0606, 0.1106, 0.1751], ["O", "2i", 0.0725, 0.8413, 0.4924], ["O", "2i", 0.0882, 0.6295, 0.3285], ["O", "2i", 0.1534, 0.3171, 0.3529], ["O", "2i", 0.1849, 0.192, 0.9802], ["O", "2i", 0.2052, 0.8037, 0.2097], ["O", "2i", 0.2103, 0.0664, 0.3328], ["O", "2i", 0.226, 0.1443, 0.7106], ["O", "2i", 0.2468, 0.7619, 0.8156], ["O", "2i", 0.3259, 0.4274, 0.6018], ["O", "2i", 0.3314, 0.7012, 0.489], ["O", "2i", 0.3769, 0.9004, 0.393], ["O", "2i", 0.3904, 0.7687, 0.0232], ["O", "2i", 0.4299, 0.2631, 0.2414], ["O", "2i", 0.4699, 0.9678, 0.7417], ["O", "2i", 0.4819, 0.4665, 0.8582]], "relaxed_in": "MS2", "starting_structure": "a measured one from the Crystallography Open Database", "before_relaxation": {"space_group": "P-1", "cell": {"a": 6.678, "b": 8.816, "c": 12.87, "alpha": 104.98, "beta": 90.36, "gamma": 109.05}, "sites": [["Na", "2i", 0.2438, 0.4774, 0.0015], ["Ca", "2i", 0.3042, 0.1422, 0.5256], ["H", "2i", 0.025, 0.807, 0.545], ["H", "2i", 0.078, 0.555, 0.842], ["H", "2i", 0.088, 0.092, 0.718], ["H", "2i", 0.113, 0.12, 0.931], ["H", "2i", 0.122, 0.134, 0.127], ["H", "2i", 0.128, 0.379, 0.331], ["H", "2i", 0.147, 0.811, 0.813], ["H", "2i", 0.229, 0.439, 0.627], ["H", "2i", 0.285, 0.086, 0.73], ["H", "2i", 0.294, 0.192, 0.973], ["H", "2i", 0.302, 0.603, 0.478], ["H", "2i", 0.336, 0.798, 0.078], ["H", "2i", 0.338, 0.809, 0.979], ["H", "2i", 0.418, 0.513, 0.634], ["H", "2i", 0.421, 0.392, 0.816], ["H", "2i", 0.487, 0.445, 0.165], ["B", "2i", 0.1005, 0.6536, 0.23], ["B", "2i", 0.2166, 0.7656, 0.4263], ["B", "2i", 0.2179, 0.1891, 0.276], ["B", "2i", 0.3315, 0.9494, 0.2998], ["B", "2i", 0.4276, 0.8263, 0.7697], ["O", "2i", 0.0025, 0.4776, 0.8597], ["O", "2i", 0.0631, 0.1132, 0.1772], ["O", "2i", 0.0735, 0.842, 0.4932], ["O", "2i", 0.0888, 0.6299, 0.3308], ["O", "2i", 0.1639, 0.3183, 0.3531], ["O", "2i", 0.185, 0.1925, 0.9794], ["O", "2i", 0.2071, 0.8015, 0.211], ["O", "2i", 0.216, 0.065, 0.3323], ["O", "2i", 0.224, 0.1462, 0.7106], ["O", "2i", 0.2405, 0.7617, 0.813], ["O", "2i", 0.3302, 0.4293, 0.6021], ["O", "2i", 0.3317, 0.7008, 0.4915], ["O", "2i", 0.3792, 0.8976, 0.3934], ["O", "2i", 0.3893, 0.7748, 0.0235], ["O", "2i", 0.4333, 0.2591, 0.2398], ["O", "2i", 0.4664, 0.9711, 0.7424], ["O", "2i", 0.487, 0.4707, 0.8586]]}}, "values": {"volume_Å3_per_atom": 8.55, "density_g_per_cm3": 1.97, "formation_energy_eV_per_atom": -1.635, "band_gap_eV": 5.51, "least_direct_gap_eV": 5.54, "magnetic_order": "none"}, "measured": ["Measured at an unlisted temperature: a = 6.678 Å, b = 8.816 Å, c = 12.870 Å, α = 104.98°, β = 90.36° and γ = 109.05° (Ghose et al., American Mineralogist 63, 160, 1978; COD 9000600). The relaxed volume is 0.7% smaller. In the measured cell, the relaxed fractional coordinates put every atom but H within 0.07 Å of its measured place, and every H within 0.26 Å. A measured place of H is often rough, above all where it was found with X-rays, which hardly see H and put it too near the atom that it is bonded to."], "notes_on_the_results": {"notes": ["Relaxed NaCaB₅O₆(OH)₆·5H₂O: space group P-1, 80 atoms in the primitive cell, 8.55 Å³ per atom, 1.97 g/cm³", "Neighbours: Na has 6 O at 2.34 to 2.46 Å [NaO₆ octahedron, angles 83 to 105°]. Ca has 8 O at 2.40 to 2.59 Å. H1, H3, H4, H5, H8, H10, H12, H13, H14, H15 and H16 have 1 O at 0.97 to 0.98 Å, and face 1 O at 1.75 to 1.95 Å (O–H···O 154 to 176°). H2, H7 and H9 have 1 O at 0.98 to 1.00 Å, and face 1 O at 1.65 to 1.75 Å (O–H···O 167 to 174°). H6 has 1 O at 0.97 Å, and faces 1 O at 2.14 Å (O–H···O 151°). H11 has 1 O at 0.97 Å, and faces 1 O at 2.29 Å (O–H···O 153°). B1 and B5 have 3 O at 1.35 to 1.39 Å. B2, B3 and B4 have 4 O at 1.45 to 1.50 Å. O1 has 1 H at 0.98 Å, 1 B at 1.39 Å and 2 Na at 2.41 and 2.46 Å. O2, O5 and O10 have 1 H at 0.97 to 1.00 Å and 1 B at 1.38 to 1.49 Å. O3 has 1 H at 0.98 Å, 1 B at 1.50 Å and 2 Ca at 2.50 and 2.59 Å. O4, O7, O15 and O16 have 2 B at 1.35 to 1.50 Å (119 to 122° apart). O6 and O14 have 2 H at 0.97 to 0.98 Å (105 to 108° apart) and 1 Na at 2.34 to 2.37 Å. O8 has 2 B at 1.45 and 1.46 Å (122° apart) and 1 Ca at 2.42 Å. O9 and O11 have 2 H at 0.97 to 0.98 Å (105 to 106° apart) and 1 Ca at 2.41 to 2.43 Å. O12 has 1 H at 0.97 Å, 1 B at 1.46 Å and 1 Ca at 2.40 Å. O13 has 2 B at 1.46 Å (120° apart) and 2 Ca at 2.52 and 2.53 Å. O17 has 2 H at 0.97 and 0.98 Å (106° apart) and 2 Na at 2.38 and 2.44 Å (Na–O–Na 86°). The shortest Na–Na distance is 3.28 Å and Ca–Ca 3.96 Å.", "The strongest bonds, judged by their lengths, form layers, and the shortest contact between those is H–O at 1.75 Å. Between atoms other than H it is O–O at 2.72 Å.", "DFT ends in this structure both from the starting structure and from a learned potential's guess.", "Formation energy: −1.635 eV per atom, from bcc Na (space group Im-3m), fcc Ca (space group Fm-3m), H₂ molecules, α-rhombohedral B (space group R-3m) and O₂ molecules.", "Magnetism: no moments survive from a start with parallel spins.", "Band gap (MS2): 5.51 eV, indirect, from the zone-boundary point k = (0, 0.5, −0.5) to Γ. The least direct gap is 5.54 eV, at Γ. Here k is in the reciprocal axes of the conventional cell."]}, "run_times": {"this_calculation": ["The learned potential PET-MAD, first guess at the structure, which DFT may not use (80 atoms): 41 s on 4 vCPUs (AMD EPYC).", "VASP, MS2 single point, 2 runs (80 atoms, 8 k-points, spin-polarised, light settings): 17 to 20 min each on 16 vCPUs.", "The learned potential PET-OMat, finite-difference Hessian to precondition DFT's relaxation, 4 runs (80 atoms): 43 to 66 s each on 4 vCPUs, summing to 3.5 min.", "VASP, MS2 relaxation, 2 runs (80 atoms): 19 min (6 k-points, 5 steps) and 67 min (8 k-points, 10 steps) on 16 vCPUs.", "VASP, MS2 relaxation (80 atoms, 30 k-points, 3 steps): 34 min on 32 vCPUs (AMD EPYC).", "VASP, MS2 relaxation, unconverged (80 atoms, 6 k-points, 26 steps): 2.1 h on 16 vCPUs (Intel Xeon).", "VASP, MS2 single point with band energies (80 atoms, 18 k-points, bands at 123 k-points): 2.4 h on 16 vCPUs (AMD EPYC).", "Together these used 122 vCPU-hours."]}}